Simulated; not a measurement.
{"formula": "Mg2Hg2SF6", "space_group": "Fd-3m", "property": "electric field gradients and quadrupole couplings", "method": {"name": "r²SCAN", "program": "dft", "known_error": "These runs use's own PAW data, which differ from the ground state's."}, "notes": ["The gradients are for atoms at rest. Vzz is the tensor's principal value of largest size. A coupling is the size of eQVzz/h, for the isotope's tabulated quadrupole moment Q (Stone, IAEA, INDC(NDS)-0833, 2021).", "Spin–orbit coupling is left out, which can move the gradients at and beside Hg. In our tests it moved some heavy elements' by next to nothing, and Bi's in Bi₂Se₃ by over half.", "We haven't compared a gradient at Hg with measurement, so the known error doesn't cover it.", "The remaining notes are on the crystal's structure and ground state.", "The gap of a halide in r²SCAN is typically 25 to 35% too narrow, by our tests.", "With spin–orbit coupling a gap in r²SCAN is usually too narrow, so it needn't be nearer the real one than the gap without."], "structure": {"origin_choice": 2, "cell": {"a": 10.707}, "sites": [["Mg", "16c", 0, 0, 0], ["Hg", "16d", 0.5, 0.5, 0.5], ["S", "8b", 0.375, 0.375, 0.375], ["F", "48f", 0.3168, 0.125, 0.125]], "relaxed_in": "r²SCAN", "starting_structure": "a guess, made by putting other elements into another crystal's structure, and relaxing or resizing it with learned potentials"}, "values": {"sites": {"Mg": {"Vzz_1e21_V_per_m2": 0.138, "asymmetry": 0.0, "isotope": "25Mg", "quadrupole_coupling_size_MHz": 0.664, "highest_NQR_line_MHz": 0.199}, "Hg": {"Vzz_1e21_V_per_m2": -55.5, "asymmetry": 0.0, "Vzz_axis": "along ⟨111⟩ (towards a neighbouring S)", "isotope": "201Hg", "quadrupole_coupling_size_MHz": 520, "highest_NQR_line_MHz": 260}, "S": {"Vzz_1e21_V_per_m2": 0.0}, "F": {"Vzz_1e21_V_per_m2": 2.3, "asymmetry": 0.18}}}, "ground_state": {"method": "r²SCAN", "program": "dft", "energy_above_hull_meV_per_atom": 0, "magnetic_order": "none"}, "notes_on_the_results": {"notes": ["Among the atoms of Hg, Vzz lies along 4 different directions."]}, "run_times": {"this_property": ["r²SCAN single point with electric field gradients (22 atoms, 5×5×5 k-mesh): 11 s on 4 vCPUs (Intel Xeon)."]}}